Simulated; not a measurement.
{"formula": "CsMnCl3", "space_group": "Pm-3m", "property": "orbital make-up of the electronic states", "method": {"name": "r²SCAN+U+rVV10 (U = 1.7 eV on Mn), with Löwdin's projections of the states", "program": "our DFT code", "known_error": "In our tests on eleven compounds of Cr to Ni, VASP's U, which acts on other orbitals than our DFT code's, gave the d states 1 to 9 points more of the valence edge, in one made the lowest empty state another band's, and moved the d states' centre up by up to 0.4 eV and the anion's p down by up to 0.6 in the five where those were compared, while another choice of orbitals often changes a share by 10 to 60% of itself."}, "notes": ["Our DFT code projects the states on free atoms' orbitals, made orthogonal by Löwdin's method, and our own script averages over energy, so counts and shares are approximate.", "A shell's centre is the mean energy of the middle 80% of its filled states, over all its element's atoms, and its marks are the means around their 10% and 90% points. Its count includes its share of the bonds, so a formally empty shell has one too.", "Energies are from the valence-band top, and states are counted down to −12 eV, or −17 for Cs 5p and Cl 3p. A shell may have gaps between its marks, so its centre is a mean and needn't be a level. Weight in a distant band can pull a mark far out, and the centre too.", "The U lowers the filled states of the shell that it acts on and raises the empty ones, so these figures depend on its size.", "The shares of the highest filled and the lowest empty state are means over any states that are degenerate with them. Those within 0.3 eV can differ, since a flatter band nearby can outweigh that state.", "The rest of the states lies in shells that aren't named, such as most elements' outer s, or in no orbital, as between the atoms. At the lowest empty state it is so large that the named shells are a poor description. Most metals' empty p shells aren't projected on, so their neighbours' counts and shares take in part of that weight.", "The empty d shell of Cs isn't projected on, so the other atoms' shares take in part of that weight.", "These states are calculated without spin–orbit coupling, which would split Cs 5p.", "The remaining notes are on the crystal's structure and ground state.", "In our tests on five chlorides and bromides, the gap in r²SCAN with a U was up to 1.5 eV too narrow.", "r²SCAN+U+rVV10 can choose the wrong magnetic order, or give one to a crystal that really has none."], "structure": {"cell": {"a": 5.093}, "sites": [["Cs", "1a", 0, 0, 0], ["Mn", "1b", 0.5, 0.5, 0.5], ["Cl", "3c", 0, 0.5, 0.5]], "relaxed_in": "r²SCAN+U+rVV10 (U = 1.7 eV on Mn)", "starting_structure": "a calculated one from the Materials Cloud three-dimensional crystals database, as copied in the data set Massive Atomic Diversity"}, "values": {"filled_shells": {"Cs 5p": {"electrons_per_atom": 6.0, "centre_eV": -5.98, "lower_mark_eV": -6.1, "upper_mark_eV": -5.4}, "Mn 3d": {"electrons_per_atom": 5.2, "centre_eV": -2.4, "lower_mark_eV": -3.7, "upper_mark_eV": -0.4}, "Cl 3p": {"electrons_per_atom": 5.7, "centre_eV": -1.6, "lower_mark_eV": -3.5, "upper_mark_eV": -0.5}}, "shares_within_0.3_eV_of_the_valence_band_top_percent": {"Cl 3p": 62, "Mn 3d": 36, "the rest": 2}, "shares_within_0.3_eV_of_the_conduction_band_bottom_percent": {"Mn 3d": 60, "Cl 3p": 2, "the rest": 38}, "shares_of_the_highest_filled_state_percent": {"Cl 3p": 69, "Mn 3d": 29, "the rest": 2}, "shares_of_the_lowest_empty_state_percent": {"Cl 3p": 1, "the rest": 99}}, "ground_state": {"method": "r²SCAN+U+rVV10", "program": "our DFT code", "energy_above_hull_meV_per_atom": 0, "magnetic_order": "antiferromagnetic"}, "notes_on_the_results": {"notes": ["The highest energy at which Cs 5p holds most of the states is −5.82 eV, and the next band begins 1.10 eV above that."]}, "run_times": {"this_property": ["Our DFT code, r²SCAN+U+rVV10 single point with density of states (10 atoms, 5×5×5 k-mesh, 10×10×10 k-mesh for the density of states, spin-polarised): 17 s on 16 vCPUs (AMD EPYC)."]}}